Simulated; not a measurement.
{"formula": "Y6Fe2Ge", "space_group": "Immm", "property": "relaxed structure and formation energy", "method": {"name": "r²SCAN", "program": "dft", "known_error": "On magnetic metals in our tests, it missed measured formation enthalpies by 0.08 eV per atom and volumes by 2% on average. Its competing phases and elements may have used any of our builds. Put on one zero, their energies agreed within 0.13 meV per atom in nine of ten, but about one magnetic run in fifty ended in another state."}, "notes": ["The hull is built from a list of measured and predicted phases of these elements, in the same method. Most of those were relaxed by a learned potential and then loosely by DFT, which in a few left the potential's cell as it was.", "In our tests the cohesive energies of 22 transition metals missed by 0.4 eV per atom on average, and a compound carries its elements' errors in proportion.", "The states at the Fermi level are averaged over about 0.1 eV.", "A label such as Y1 counts that element's sites, in the structure's order.", "The formation energy is relative to hcp Y (ferromagnetic in r²SCAN, unlike the real metal; the moments lower that metal by about 40 meV per Y atom), ferromagnetic bcc Fe and diamond Ge.", "Our list of phases has no other structure of this formula, so none was compared.", "r²SCAN puts the magnetic metals Cr, Fe and Co too low in energy beside many of their compounds, so one that has been made can seem unstable, most of all where that element is among its competing phases. In our tests, the formation energies of CoSb, Co₂P, Zr₂Co, HfCo₂, FeGe, FeSi and Cr₃Si lay about 0.1 to 0.2 eV per atom above measured ones, but those of Pt's alloys with Cr or Fe (CrPt₃, FePt, FePt₃ and Fe₃Pt) lay about as far below.", "r²SCAN can give a metal moments that are too large, or that the real one lacks, and can choose the wrong order."], "values": {"formation_energy_eV_per_atom": -0.163, "energy_above_hull_meV_per_atom": 117, "cohesive_energy_eV_per_atom": 4.38, "band_gap_eV": 0.0, "states_at_fermi_level_per_eV_per_atom": 0.52, "unenhanced_sommerfeld_coefficient_mJ_per_K2_per_mol_of_atoms": 1.23, "density_g_per_cm3": 5.22, "volume_Å3_per_atom": 25.36, "magnetic_order": "antiferromagnetic", "kind_of_order_is_decided_in_this_method": true, "net_moment_μB_per_formula_unit": 0.0, "dimensions_of_bonding": 3, "is_polar": false, "nearest_neighbours_Å": {"Fe–Fe": 2.16, "Y–Fe": 2.83, "Y–Ge": 3.06}, "neighbours": {"Y1": "2 Fe at 2.92 and 3.25 Å, 2 Ge at 3.06 and 3.24 Å and 8 Y at 3.50 to 3.58 Å", "Y2": "3 Fe (1 at 2.83 and 2 at 2.88 Å), 1 Ge at 3.38 Å and 9 Y at 3.50 to 3.63 Å", "Y3": "3 Fe (2 at 2.99 and 1 at 3.23 Å), 2 Ge at 3.12 and 3.78 Å and 9 Y at 3.46 to 3.63 Å", "Fe1 and Fe2": "1 Fe at 2.16 to 2.31 Å and 8 Y at 2.83 to 3.25 Å", "Ge1": "12 Y (4 at 3.24, 4 at 3.38 and 4 at 3.78 Å) [icosahedron]", "Ge2": "8 Y (4 at 3.06 and 4 at 3.12 Å) [cube]"}, "shortest_distances_of_other_pairs_Å": {"Fe–Ge": 3.66}, "lowest_mixture_of_other_formulas": [{"formula": "Y", "share_of_atoms": 0.423}, {"formula": "Y5Ge3", "space_group": "P6_3/mcm", "share_of_atoms": 0.296, "formation_energy_eV_per_atom": -0.927, "structure_is_from": "the Materials Project"}, {"formula": "Y6Fe23", "space_group": "Fm-3m", "share_of_atoms": 0.28, "formation_energy_eV_per_atom": -0.017, "structure_is_from": "the Materials Project"}], "energy_above_that_mixture_meV_per_atom": 117}, "structure": {"cell": {"a": 9.565, "b": 9.621, "c": 9.92}, "sites": [["Y", "8l", 0, 0.2984, 0.2385], ["Y", "8m", 0.2008, 0, 0.1818], ["Y", "8n", 0.2709, 0.32, 0], ["Fe", "4g", 0, 0.1201, 0], ["Fe", "4i", 0, 0, 0.3911], ["Ge", "2b", 0, 0.5, 0.5], ["Ge", "2d", 0.5, 0, 0.5]], "relaxed_in": "r²SCAN", "before_relaxation": {"source": "a guess, made by putting other elements into a known structure and scaling its cell", "space_group": "Immm", "cell": {"a": 9.385, "b": 9.595, "c": 9.844}, "sites": [["Y", "8l", 0, 0.3031, 0.2383], ["Y", "8m", 0.1866, 0, 0.1729], ["Y", "8n", 0.2784, 0.3205, 0], ["Fe", "4g", 0, 0.1601, 0], ["Fe", "4i", 0, 0, 0.3866], ["Ge", "2b", 0, 0.5, 0.5], ["Ge", "2d", 0.5, 0, 0.5]]}}, "notes_on_the_results": {"notes": ["DFT reaches this structure both by itself and after a learned potential has taken the relaxation's first steps. No distortion of lower symmetry was looked for, except any that an order of spins or orbitals brings, so the crystal may be unstable against one."]}, "run_times": {"relaxation_and_ground_state": ["The learned potential PET-OMat, first guess at the structure, which DFT may not use (18 atoms): 25 s on 4 vCPUs (AMD EPYC).", "r²SCAN single point, 3 runs (18 atoms): from 26 s (72 k-points, light settings) to 45 s (3×3×3 k-mesh, spin-polarised) on 4 vCPUs (Intel Xeon), summing to 1.9 min.", "r²SCAN single point, 28 runs (spin-polarised): from 7 s (18 atoms, 96 k-points, light settings) to 2.0 min (36 atoms, 48 k-points, light settings) on 16 vCPUs, summing to 18 min.", "r²SCAN relaxation, 3 runs (spin-polarised): from 24 s (18 atoms, 32 k-points, 9 steps) to 2.0 min (36 atoms, 54 k-points, 7 steps) on 16 vCPUs, summing to 3.0 min.", "r²SCAN single point with band energies (36 atoms, 96 k-points, bands at 84 k-points, spin-polarised): 6.4 min on 16 vCPUs (Intel Xeon).", "Together these used 7.4 vCPU-hours."]}}